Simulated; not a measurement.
{"film": "organosilicate glass (SiCOH) with one methyl group to three Si", "guest": "Ta", "charge": "0", "method": "Plane-wave PAW DFT in our DFT code, at Γ, in fixed periodic cells with one added atom of the guest. Many starts were proposed by a learned potential, and r²SCAN found every structure here, with a cutoff of 330 eV, coarse grids and a held total spin. Energies are single points at those structures, with a free spin and the program's search for lower electronic states, in r²SCAN, r²SCAN+rVV10 and PBEsol at 570 eV, and in HSE06 and DD-PBE0 at 510 eV. (The cutoffs are smooth, and the program's warnings quote their upper ends, 10% higher.) Another method may prefer another site, spin or path than r²SCAN's. DD-PBE0 is PBE0 with 1/ε∞ of exact exchange, here 0.48. A full shell with a wide gap was tested for a magnetic state only in r²SCAN. There is no spin–orbit coupling, and no thermal or zero-point term. A cell's highest filled and lowest empty Kohn–Sham levels are given where they lie at the guest, shifted for its images, which can put them outside the gap.", "cells": "The film is modelled by 5 periodic cells, with no surface, which were chosen from 12 for a low energy and a wide gap. Each was built from chosen groups, with no dangling bond, by Wooten, Winer and Weaire's bond switching on our own rough springs, at a chosen 1.72 g/cm³, so its chemistry is assumed, and a deposited film has more defects. The learned potential PET-MAD-S 1.6 then relaxed each, with or without a brief anneal, and kept whichever of 60 or more local disturbances lowered it, and r²SCAN+rVV10 relaxed it to zero stress. This record uses 3 of them.", "check_against_measurements": "This film and charge haven't been checked. In the method's main check, which it missed, singly charged ions' barriers in SiO₂ and As₂Se₃ were about a quarter too low. Six looser comparisons were from 56% too low to 31% too high, and four disputed or doubtful measurements were missed by factors of 2 to 9.", "known_errors": "Cells' barriers scatter by a median 21% of their mean. A missed chain leaves a barrier too high, and a missed site too low. Searched twice as hard from another seed, 11 barriers under 2.8 eV moved by a mean of 7% (37% at worst). Higher ones are usually too high: 11 moved by a mean of 12% (39% at worst), mostly downwards. The RPA, at r²SCAN's structures, differed from 113 full shells' barriers by a mean of 4%, and VASP's r²SCAN from 14 barriers by 1%. In cells four times as large, 9 barriers at charge +1 moved by a mean of 1.4%, and 3 other saddles weren't found again. Real films have rarer and deeper traps, and other defects, than a few small cells do.", "film_alone": {"atoms_in_a_cell": {"Si": 30, "C": 10, "O": 55, "H": 30}, "density_g_per_cm3": 1.79, "r²SCAN_permittivity_at_Γ_as_a_median_of_three_cells": {"static": 3.27, "optical": 2.07}, "gap_at_Γ_eV": {"r²SCAN": 6.36, "r²SCAN+rVV10": 6.22, "PBEsol": 5.68, "HSE06": 7.25, "DD-PBE0": 10.12}}, "definitions": "A cell's barrier is the highest top on the lowest chain of hops found that takes the guest from its lowest site to a site at least 10 Å away, and counts from the lowest site. The search, in r²SCAN, pulled the guest from the low sites in many directions, ran elastic bands between some of them, converged the saddles that mattered, and relaxed to both sides of each. The other methods were run only at the first site and r²SCAN's one or two highest tops, so they can miss their own highest. It's that atom's own barrier, with no field and no other defect. The charge is the whole cell's, and the barrier has no correction for its images. The film's strain energy is that of its atoms as they stand, with the guest taken away, over the untouched film. Its lasting change compares the last site with the first, each emptied and relaxed. Two of the film's atoms count as bonded up to 0.33 Å over their covalent radii's sum, unless both are Si, Ge, B or P and they share two or more N, O or C neighbours. A bond is listed as broken or made only if their distance also changes by over 0.5 Å, and a metal's contacts with metals, Si or Ge aren't listed.", "this_charge's_mean_energy_over_the_stablest_at_mid-gap_eV": {"r²SCAN": 0.67, "HSE06": 0.97}, "mean_barrier_eV": {"r²SCAN": 4.03, "r²SCAN+rVV10": 3.98, "PBEsol": 3.66, "HSE06": 4.1, "DD-PBE0": 4.43}, "methods_spread_percent_of_r²SCAN's": 19, "methods_agree_on_the_cells'_order": false, "rates": {"about": "log₁₀ of the rate a second of such a move, from each method's mean barrier, with an assumed prefactor of 10¹³ a second, no field, and the film and the charge unchanged. An error of 0.2 eV is 1.5 powers of ten at 400 °C.", "100 °C": {"r²SCAN": -41.4, "r²SCAN+rVV10": -40.8, "PBEsol": -36.4, "HSE06": -42.4, "DD-PBE0": -46.8, "r²SCAN's_slowest_and_fastest_cells": [-58.1, -33.0]}, "400 °C": {"r²SCAN": -17.2, "r²SCAN+rVV10": -16.8, "PBEsol": -14.4, "HSE06": -17.7, "DD-PBE0": -20.2, "r²SCAN's_slowest_and_fastest_cells": [-26.4, -12.5]}}, "by_cell": {"cell 1": {"search": "184 pulls (52 of them drawing together atoms of the film that had lost a bond) and 7 bands met 191 sites and 6 converged saddles, in 13,819 force calls, of which the last 7,605 gained little or nothing.", "barrier_eV": {"r²SCAN+rVV10": 5.17, "PBEsol": 4.64, "HSE06": 5.56, "DD-PBE0": 6.1}, "r²SCAN": {"lowest_site": {"film's_bonds_changed": {"broken": {"Si–O": 1, "C–H": 1}}, "neighbours_Å": "H 1.76, O 1.87, C 2.22, O 2.49, Si 2.63", "guest's_Bader_charge_e": 1.89, "cell's_moment_μB": 1.0, "guest's_Hirshfeld_moment_μB": 0.83, "highest_filled_level": {"over_the_film's_valence_edge_eV": 3.19, "share_on_the_guest": 0.66}, "lowest_empty_level": {"over_the_film's_valence_edge_eV": 5.07, "share_on_the_guest": 0.61}, "film's_strain_energy_eV": 10.4, "atoms_within_3.6_Å_of_the_guest_xyz": "H -1.42 -0.91 0.51; O 1.46 -1.01 0.58; C -0.90 0.57 -1.95; O 1.66 1.05 -1.52; Si -0.33 0.84 2.47; H -1.20 -0.35 -2.46; H -1.79 1.21 -1.88; Si 0.52 1.38 -2.72; O 2.44 1.89 0.78; Si 2.35 -1.77 1.72; Si 2.84 1.90 -0.77; O 1.04 1.66 2.99"}, "highest_top": {"distance_from_the_lowest_site_Å": 5.7, "film's_bonds_changed_since_then": {"broken": {"Si–O": 2}, "made": {"Si–Si": 1, "Si–O": 1}}, "neighbours_Å": "O 1.71, H 1.75, H 2.04, O 2.20, O 2.49, O 2.68, O 2.83", "guest's_Bader_charge_e": 2.1, "cell's_moment_μB": 1.0, "guest's_Hirshfeld_moment_μB": 0.66, "lowest_empty_level": {"over_the_film's_valence_edge_eV": 4.98, "share_on_the_guest": 0.46}, "film's_strain_energy_eV": 14.37, "atoms_within_3.6_Å_of_the_guest_xyz": "O 0.00 -1.70 -0.15; H -1.37 0.27 1.06; H -1.67 0.99 -0.61; O 1.23 0.24 1.81; O 1.51 1.98 -0.02; C -1.43 1.68 -1.48; O 2.32 0.06 -1.33; O -0.16 -0.44 -2.79; Si 1.93 1.76 1.57; H -1.16 2.65 -1.06; Si -0.33 1.18 -2.87; H -3.05 -0.74 0.01; Si 2.19 1.67 -1.51; O -0.34 -1.61 2.79; Si 1.22 -1.22 2.79; O 1.11 1.95 -2.67; H -2.44 1.76 -1.89"}, "hops": [{"top_eV": 2.87, "top_is": "the highest point of a pull or a band, as no saddle converged", "neighbours_at_the_top_Å": "H 1.76, C 2.24, O 2.25, O 2.41, Si 2.60, O 2.62", "next_site_eV": 2.32, "neighbours_there_Å": "H 1.76, C 2.17, O 2.29, O 2.33, Si 2.55, O 2.62", "guest_moves_Å": 2.1, "film's_largest_move_Å": 4.3, "lesser_sites_passed": 1}, {"top_eV": 2.95, "top_is": "the highest point of a pull or a band, as no saddle converged", "neighbours_at_the_top_Å": "H 1.76, C 2.21, O 2.24, O 2.44, Si 2.46, O 2.63", "next_site_eV": 2.11, "neighbours_there_Å": "H 1.76, O 1.92, C 2.21, O 2.50, Si 2.60", "guest_moves_Å": 1.4, "film's_largest_move_Å": 1.4, "lesser_sites_passed": 1}, {"top_eV": 3.93, "top_is": "the highest point of a pull or a band, as no saddle converged", "neighbours_at_the_top_Å": "H 1.74, O 2.00, O 2.21, C 2.38, O 2.46, O 2.52, O 2.88", "next_site_eV": 1.69, "neighbours_there_Å": "H 1.74, O 1.78, O 2.23, C 2.25, O 2.34, O 2.89", "guest_moves_Å": 1.6, "film's_largest_move_Å": 1.8}, {"neighbours_at_the_top_Å": "O 1.71, H 1.75, H 2.04, O 2.20, O 2.49, O 2.68, O 2.83", "next_site_eV": 1.86, "neighbours_there_Å": "O 1.70, H 1.77, C 2.15, H 2.32", "guest_moves_Å": 6.0, "film's_largest_move_Å": 6.1, "lesser_sites_passed": 4}, {"top_eV": 3.08, "top_is": "the highest point of a pull or a band, as no saddle converged", "neighbours_at_the_top_Å": "O 1.71, H 1.77, C 2.12, H 2.16, O 2.54", "next_site_eV": 1.9, "neighbours_there_Å": "O 1.71, H 1.77, C 2.18, H 2.36, O 2.69", "guest_moves_Å": 0.4, "film's_largest_move_Å": 0.7}, {"top_eV": 3.24, "top_is": "the highest point of a pull or a band, as no saddle converged", "neighbours_at_the_top_Å": "O 1.72, H 1.76, H 2.16, H 2.17, C 2.32", "next_site_eV": 1.88, "neighbours_there_Å": "O 1.71, H 1.77, C 2.15, H 2.38", "guest_moves_Å": 1.0, "film's_largest_move_Å": 2.7}], "film's_bonds_changed_at_the_end": {"broken": {"Si–O": 2, "C–H": 1}, "made": {"Si–Si": 1, "Si–O": 1, "C–H": 1}}, "lasting_change_in_the_film_eV": 4.47}}, "cell 2": {"search": "598 pulls (192 of them drawing together atoms of the film that had lost a bond) and 23 bands met 352 sites and 30 converged saddles, in 32,497 force calls, of which the last 8,107 gained little or nothing.", "barrier_eV": {"r²SCAN": 3.43, "r²SCAN+rVV10": 3.42, "PBEsol": 3.25, "HSE06": 3.42, "DD-PBE0": 3.51}, "r²SCAN": {"lowest_site": {"film's_bonds_changed": {"broken": {"Si–O": 3}}, "neighbours_Å": "O 1.87, O 1.89, O 1.89, O 2.15, Si 2.48", "guest's_Bader_charge_e": 2.29, "cell's_moment_μB": 1.0, "guest's_Hirshfeld_moment_μB": 0.22, "highest_filled_level": {"over_the_film's_valence_edge_eV": 3.39, "share_on_the_guest": 0.16}, "lowest_empty_level": {"over_the_film's_valence_edge_eV": 4.8, "share_on_the_guest": 0.27}, "film's_strain_energy_eV": 15.53, "atoms_within_3.6_Å_of_the_guest_xyz": "O 0.89 1.04 -1.27; O 0.75 0.41 1.68; O -1.79 0.41 -0.46; O -0.63 -1.94 0.67; Si 0.60 -2.30 -0.70; Si -3.04 -0.14 -1.33; Si 2.11 1.15 -2.35; Si 1.38 0.52 3.18"}, "highest_top": {"distance_from_the_lowest_site_Å": 2.4, "film's_bonds_changed_since_then": {"broken": {"Si–O": 1}, "made": {"Si–O": 3}}, "neighbours_Å": "O 1.85, O 2.30, O 2.52, Si 2.53", "guest's_Bader_charge_e": 1.1, "cell's_moment_μB": 1.0, "guest's_Hirshfeld_moment_μB": 0.81, "highest_filled_level": {"over_the_film's_valence_edge_eV": 4.1, "share_on_the_guest": 0.61}, "lowest_empty_level": {"over_the_film's_valence_edge_eV": 5.51, "share_on_the_guest": 0.58}, "film's_strain_energy_eV": 7.39, "atoms_within_3.6_Å_of_the_guest_xyz": "O 0.36 0.14 1.81; O -0.28 -1.43 -1.77; O -1.90 0.38 -1.61; Si 2.40 -0.22 -0.76; Si -0.45 -1.24 2.40; Si -1.90 -1.25 -1.87; O -2.05 -0.90 2.10; O -2.51 -1.92 -0.54; O 2.20 -0.77 -2.35; Si 1.13 -1.97 -2.46; Si -3.05 -1.30 0.89"}, "hops": [{"top_eV": 3.13, "top_is": "the highest point of a pull or a band, as no saddle converged", "neighbours_at_the_top_Å": "O 1.85, O 1.87, O 1.89", "next_site_eV": 0.29, "neighbours_there_Å": "O 1.86, O 1.87, O 1.88, Si 2.57", "guest_moves_Å": 0.2, "film's_largest_move_Å": 2.4}, {"top_eV": 3.43, "neighbours_at_the_top_Å": "O 1.85, O 2.30, O 2.52, Si 2.53", "next_site_eV": 1.16, "neighbours_there_Å": "O 1.91, O 1.91, Si 2.52, Si 2.56, O 2.75", "guest_moves_Å": 2.4, "film's_largest_move_Å": 2.2, "lesser_sites_passed": 4}, {"top_eV": 3.38, "top_is": "the highest point of a pull or a band, as no saddle converged", "neighbours_at_the_top_Å": "O 1.89, O 2.09, Si 2.50, O 2.55, Si 2.60, O 2.77", "next_site_eV": 0.75, "neighbours_there_Å": "O 1.83, O 1.93, Si 2.61, Si 2.61, O 2.64", "guest_moves_Å": 1.5, "film's_largest_move_Å": 2.3}, {"top_eV": 2.45, "top_is": "a site with next to no barrier beside it", "neighbours_at_the_top_Å": "O 1.96, H 2.07, O 2.46, Si 2.52, O 2.55", "next_site_eV": 0.33, "neighbours_there_Å": "H 1.76, O 1.85, C 2.19, O 2.39, Si 2.62", "guest_moves_Å": 4.4, "film's_largest_move_Å": 2.5, "lesser_sites_passed": 7}, {"top_eV": 3.08, "top_is": "the highest point of a pull or a band, as no saddle converged", "neighbours_at_the_top_Å": "H 1.76, O 1.90, O 1.92, H 2.42, Si 2.49", "next_site_eV": 0.88, "neighbours_there_Å": "H 1.80, O 1.89, O 1.92, C 2.17, Si 2.72", "guest_moves_Å": 0.8, "film's_largest_move_Å": 1.1, "lesser_sites_passed": 2}, {"top_eV": 3.29, "neighbours_at_the_top_Å": "H 1.86, O 1.89, H 2.18, Si 2.66, O 2.71", "next_site_eV": 2.22, "neighbours_there_Å": "H 1.77, C 2.08, H 2.22, H 2.45", "guest_moves_Å": 2.9, "film's_largest_move_Å": 3.7, "lesser_sites_passed": 14}], "film's_bonds_changed_at_the_end": {"broken": {"C–H": 1}, "made": {"Si–O": 3}}, "lasting_change_in_the_film_eV": 0.0}}, "cell 3": {"search": "550 pulls (202 of them drawing together atoms of the film that had lost a bond) and 22 bands met 326 sites and 28 converged saddles, in 27,789 force calls, of which the last 8,283 gained little or nothing.", "barrier_eV": {"r²SCAN": 3.41, "r²SCAN+rVV10": 3.35, "PBEsol": 3.07, "HSE06": 3.34, "DD-PBE0": 3.7}, "r²SCAN": {"lowest_site": {"film's_bonds_changed": {"broken": {"Si–O": 2, "C–H": 2}, "made": {"Si–C": 1, "Si–H": 1}}, "neighbours_Å": "H 1.75, O 1.89, O 1.89, H 2.15, C 2.19", "guest's_Bader_charge_e": 2.22, "cell's_moment_μB": 1.0, "guest's_Hirshfeld_moment_μB": 0.78, "highest_filled_level": {"over_the_film's_valence_edge_eV": 3.74, "share_on_the_guest": 0.59}, "lowest_empty_level": {"over_the_film's_valence_edge_eV": 5.8, "share_on_the_guest": 0.49}, "film's_strain_energy_eV": 14.04, "atoms_within_3.6_Å_of_the_guest_xyz": "H -0.18 1.72 -0.26; O 0.99 -0.66 -1.46; O 0.14 -0.03 1.88; H 2.02 0.70 0.16; C -1.71 -1.35 -0.19; H -1.52 -2.16 0.53; H -1.63 -1.80 -1.18; H -1.91 1.54 -1.83; Si 0.96 -1.02 2.89; H -0.41 1.83 -2.72; Si 2.19 -1.57 -2.08; Si 2.90 1.72 0.83; Si -3.42 -0.74 0.07; H 1.33 -2.97 1.42; H 1.13 2.46 2.30; O -3.38 0.65 0.95"}, "highest_top": {"distance_from_the_lowest_site_Å": 8.8, "film's_bonds_changed_since_then": {"broken": {"Si–C": 1, "Si–H": 1, "Si–O": 1}, "made": {"Si–O": 2, "C–H": 2}}, "neighbours_Å": "O 2.03, H 2.11, O 2.23, O 2.37, Si 2.44", "guest's_Bader_charge_e": 1.13, "cell's_moment_μB": 1.0, "guest's_Hirshfeld_moment_μB": 0.8, "highest_filled_level": {"over_the_film's_valence_edge_eV": 4.44, "share_on_the_guest": 0.57}, "lowest_empty_level": {"over_the_film's_valence_edge_eV": 5.77, "share_on_the_guest": 0.62}, "film's_strain_energy_eV": 5.79, "atoms_within_3.6_Å_of_the_guest_xyz": "O -0.76 -1.41 -1.25; H 2.07 -0.36 0.14; O 0.60 2.10 0.46; O 0.07 -2.19 0.88; Si -0.71 0.49 -2.29; C 2.76 0.42 -0.33; Si -0.47 -2.84 -0.56; Si 2.04 2.10 -0.48; H 3.02 0.05 -1.33; H -3.27 0.76 0.27; O 0.30 -1.18 3.20; O -1.56 2.38 1.93; O 0.33 -0.16 -3.42; Si -0.29 3.18 1.42; O -0.67 2.11 -2.72; H -3.14 -0.31 1.66; Si 0.33 -2.62 2.43"}, "hops": [{"top_eV": 1.61, "neighbours_at_the_top_Å": "H 1.75, H 1.78, O 1.85, O 1.86, Si 2.68", "next_site_eV": 0.08, "neighbours_there_Å": "H 1.76, O 1.87, O 1.88, Si 2.52", "guest_moves_Å": 1.1, "film's_largest_move_Å": 3.0}, {"top_eV": 3.29, "top_is": "the highest point of a pull or a band, as no saddle converged", "neighbours_at_the_top_Å": "H 1.78, O 1.87, O 1.90, Si 2.49", "next_site_eV": 0.51, "neighbours_there_Å": "H 1.76, O 1.86, C 2.13, Si 2.55", "guest_moves_Å": 2.0, "film's_largest_move_Å": 1.3}, {"top_eV": 2.6, "top_is": "the highest point of a pull or a band, as no saddle converged", "neighbours_at_the_top_Å": "H 1.74, C 2.11, O 2.17, H 2.54", "next_site_eV": 0.68, "neighbours_there_Å": "H 1.76, H 1.76, C 2.11, C 2.13, O 2.51", "guest_moves_Å": 1.8, "film's_largest_move_Å": 3.0}, {"top_eV": 3.21, "top_is": "the highest point of a pull or a band, as no saddle converged", "neighbours_at_the_top_Å": "H 1.77, H 1.98, H 2.13, C 2.25, O 2.84", "next_site_eV": 1.31, "neighbours_there_Å": "H 1.74, O 1.98, C 2.20, O 2.46, Si 2.48, O 2.49, O 2.67", "guest_moves_Å": 3.7, "film's_largest_move_Å": 4.7, "lesser_sites_passed": 5}, {"top_eV": 3.41, "neighbours_at_the_top_Å": "O 2.03, H 2.11, O 2.23, O 2.37, Si 2.44", "next_site_eV": 1.34, "neighbours_there_Å": "O 1.87, O 2.11, O 2.33, Si 2.50, Si 2.73", "guest_moves_Å": 1.5, "film's_largest_move_Å": 2.1, "lesser_sites_passed": 4}, {"top_eV": 3.21, "top_is": "the highest point of a pull or a band, as no saddle converged", "neighbours_at_the_top_Å": "O 1.95, O 2.36, H 2.38, Si 2.60, O 2.68", "next_site_eV": 1.59, "neighbours_there_Å": "H 1.68, O 1.88, C 2.22, Si 2.58", "guest_moves_Å": 1.3, "film's_largest_move_Å": 3.5, "lesser_sites_passed": 1}], "film's_bonds_changed_at_the_end": {"broken": {"Si–C": 1, "Si–H": 1, "Si–O": 1, "C–H": 1}, "made": {"Si–O": 2, "C–H": 2}}, "lasting_change_in_the_film_eV": -4.91}}}, "doubts": ["Some of these results are doubtful; see the notes after them."], "notes_on_the_results": {"doubts": ["At the highest top in cell 1, in r²SCAN, r²SCAN+rVV10, PBEsol, HSE06 and DD-PBE0, an electron lies in the film, away from the guest.", "In cell 1 the guest leaves the film damaged, so a lower way probably exists, which may be a collective one.", "At the highest top in cell 3, the program questions the state or energy in HSE06 and DD-PBE0 (changed_orbitals).", "In the single step over the highest top in cell 3, one of the film's atoms moves 2.5 Å, and the guest only 0.3 Å. That may be what frees the guest, or a lower chain may avoid it."]}, "run_times": ["further relaxations at one charge, in r²SCAN at the searches' cutoff, in our DFT code, 3 runs (126 atoms): 200 to 224 s each on one H100.", "a stretch of the search for hops, in r²SCAN at the searches' cutoff, in our DFT code, 9 runs (126 atoms): 4 to 4,232 s each on one H100.", "searches for saddles and their ends with a learned potential, and not DFT, 6 runs (126 atoms): 647 to 829 s each on one shared H100.", "single points in r²SCAN, with the search for lower states, in our DFT code, 11 runs (125 to 126 atoms): 71 to 959 s each on 8 vCPUs (AMD EPYC 9755).", "single points in r²SCAN, then r²SCAN+rVV10, then PBEsol, with the search for lower states, in our DFT code, 8 runs (126 atoms): 228 to 778 s each on 8 vCPUs (AMD EPYC 9755).", "single points in HSE06, then DD-PBE0, with the search for lower states, in our DFT code, 8 runs (126 atoms): 32 to 78 s each on one H100.", "relaxations of the film with the guest taken out, in r²SCAN at the searches' cutoff, in our DFT code, 3 runs (125 atoms): 425 to 527 s each on 4 vCPUs (AMD EPYC 9755).", "bands that could complete a lower chain, in r²SCAN at the searches' cutoff, in our DFT code (126 atoms): 137 s on one H100."]}